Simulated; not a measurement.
{"formula": "Ag12AlSn3", "space_group": "P4/mmm", "property": "Mössbauer parameters", "of": {"nucleus": "119Sn"}, "method": {"name": "r²SCAN", "program": "dft", "known_error": "In our tests its isomer shifts missed 27 measured ones by 0.12 mm/s on average, and its splittings were typically a quarter off, and too large for tin(II)."}, "notes": ["The parameters are for atoms at rest. Velocities are for the γ ray of 23.87 keV. The splitting has the sign of eQVzz, for the excited level's tabulated quadrupole moment Q of −132 mb (Stone, IAEA, INDC(NDS)-0833, 2021). A site's number counts its element's sites in the structure's order.", "The isomer shift is against CaSnO₃ or SnO₂, from the density at the nucleus by a straight line that is fitted to the measured shifts of 27 sites. How well it ranks similar crystals hasn't been tested.", "Spin–orbit coupling is left out, which can move the gradients at and beside Sn. In our tests it moved some heavy elements' by next to nothing, and Bi's in Bi₂Se₃ by over half.", "The remaining notes are on the crystal's structure and ground state.", "r²SCAN puts grey tin, the reference for Sn, about 0.1 eV per atom too far below white tin, the metal (against the real difference in Mehl et al., arXiv:2010.07168). So a metal's formation energy can be about 0.1 eV too high for each Sn atom, as our fit to measured intermetallics also finds, with a wide scatter. That changes its energy above the hull only where elemental Sn is a competing phase."], "caution": "Some of these results are doubtful; see the notes after them.", "values": {"sites": {"Sn1": {"isomer_shift_mm_per_s": 2.15, "quadrupole_splitting_mm_per_s": -0.03}, "Sn2": {"isomer_shift_mm_per_s": 2.11, "quadrupole_splitting_mm_per_s": -0.07}}, "mean_isomer_shift_mm_per_s": 2.13}, "structure": {"cell": {"a": 4.189, "c": 16.687}, "sites": [["Ag", "1a", 0, 0, 0], ["Ag", "1b", 0, 0, 0.5], ["Ag", "2g", 0, 0, 0.2436], ["Ag", "4i", 0, 0.5, 0.1155], ["Ag", "4i", 0, 0.5, 0.3717], ["Al", "1c", 0.5, 0.5, 0], ["Sn", "1d", 0.5, 0.5, 0.5], ["Sn", "2h", 0.5, 0.5, 0.2443]], "relaxed_in": "r²SCAN", "starting_structure": "a calculated one from the Alexandria database"}, "ground_state": {"method": "r²SCAN", "program": "dft", "energy_above_hull_meV_per_atom": 51, "magnetic_order": "none"}, "notes_on_the_results": {"notes": ["At Sn1, a coarser mesh of k-points changes the quadrupole splitting by 0.01 mm/s.", "So its gradient, in 10²¹ V/m², isn't given as a value: Vzz = +0.35 along c and η = 0.", "At Sn2, a coarser mesh of k-points changes the quadrupole splitting by 0.04 mm/s.", "So its gradient, in 10²¹ V/m², isn't given as a value: Vzz = +0.81 along c and η = 0.", "By Löwdin's projections, Sn1's valence shell holds 1.68 s and 3.19 p electrons, of which the p orbital along the axis of Vzz holds 1.07 electrons, and the two across it 1.06 each on average; Sn2's valence shell holds 1.67 s and 3.21 p electrons, of which the p orbital along the axis of Vzz holds 1.06 electrons, and the two across it 1.07 each on average. These counts move charge from anions to cations, so they compare only between sites with like neighbours, and to about 0.03 electron. In our tests an imbalance of under 0.2 electron followed the gradient poorly. In a few test crystals an s electron was worth about +3.6 mm/s of shift, and a p electron −0.4."]}, "run_times": {"this_property": ["r²SCAN single point with electric field gradients (16 atoms, 676 k-points): 17 s on 16 vCPUs (Intel Xeon).", "r²SCAN single point with electric field gradients (16 atoms, 288 k-points): 58 s on 4 vCPUs (Intel Xeon).", "r²SCAN single point (16 atoms, 726 k-points): 25 s on 16 vCPUs (Intel Xeon).", "Together these used 15 vCPU-minutes."]}}